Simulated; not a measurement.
{"material": "amorphous Ta₇₈Zn₁₂Al₁₀ oxide", "family": "optical oxide films and glasses", "design": {"base": "Ta", "second": "Zn", "second_percent": 12, "third": "Al", "third_percent": 10, "fourth": null, "fourth_percent": 0}, "nominal_atomic_percent": {"Al": 3.11, "O": 68.94, "Ta": 24.22, "Zn": 3.73}, "method": "One cell of this glass, which learned potentials quenched from the melt and DFT then relaxed. One cell's values scatter about the glass's. Springs kept the hot anions from pairing. So fast a quench leaves more disorder than a real glass has, and the composition may really crystallise or unmix. VASP then calculated the cells in r²SCAN+rVV10 at one k-point, without spin. A cell counts as relaxed if no force is over 0.15 eV/Å. A learned potential proposes how the ions follow a strain or a field, and directions in which it slides are pinned. That can leave one cell's modulus a fifth too high. The moduli are Voigt's averages, an upper bound. Neighbours are counted within 1.32 times the cation's usual distance to its three nearest anions, and their means are over the cations. The mean bond length averages each kind of bond's median. The formation energy is from the elements' crystals and molecules, whose runs had their own cutoff and k-meshes, with no correction. The electrons' responses are plain r²SCAN's. The spectrum is of independent electrons on a finer mesh, with the empty bands raised by HSE06's shift. Tauc's line is fitted where α is 30,000 to 200,000 per cm, and no gap is given where it ends well below the cells' lowest transitions. The index is at 633 nm, from ε∞ in a finite field, with that spectrum's dispersion.", "check_against_measurements": {"summary": "Against measurements on dense films and bulk glasses of oxides and oxynitrides, this method's mean error, and its root-mean-square error in a change, were: density 1% low and 5% (45 cases); Young's modulus 18% low and 21% (29 cases); index 1% high and 3% (34 cases); dielectric constant κ 3% low and 37% (76 cases); Tauc gap 13% low and 23% (31 cases, and 1 with no value). Over amorphous materials of all sorts, they were 1% high and 2% for 50 bond lengths, and 1% high and 13% for 53 coordination numbers. No formation energy or thermal conductivity was compared.", "properties": {"density": {"bar": "met", "least_change_taken_as_resolved": "12%"}, "Young's modulus": {"bar": "missed, with an error in a change of 21% (23% among films), against a bar of 11% and 64% for predicting no change", "least_change_taken_as_resolved": "26%"}, "refractive index": {"bar": "missed, with an error in a change of 4.1% among films, against a bar of 3.5% and 19% for predicting no change", "least_change_taken_as_resolved": "7%"}, "dielectric constant κ": {"bar": "missed, with an error in a change of 37% (45% among films), against a bar of 15% and 90% for predicting no change", "least_change_taken_as_resolved": "57%"}, "Tauc gap": {"bar": "missed, with an error in a change of 23%, against a bar of 9% and 39% for predicting no change", "least_change_taken_as_resolved": "26%"}, "mean bond length": {"bar": "missed, with an error in a change of 2.7% among films, against a bar of 2% and 22% for predicting no change", "least_change_taken_as_resolved": "4%"}, "mean coordination number": {"bar": "missed, with an error in a change of 13% (15% among films), against a bar of 10% and 69% for predicting no change", "least_change_taken_as_resolved": "17%"}}}, "atoms_in_the_cell": {"Al": 3, "O": 71, "Ta": 25, "Zn": 4}, "density_g_per_cm3": 6.749, "youngs_modulus_gpa": 70.085, "mean_coordination": 5.219, "mean_bond_length_angstrom": 1.939, "formation_energy_ev_per_atom": -2.891, "static_dielectric_constant": 15.209, "refractive_index": 2.0, "tauc_gap_ev": 4.708, "bulk_modulus_gpa": 60.814, "shear_modulus_gpa": 26.793, "electronic_dielectric_constant": 3.844, "hse06_gap_between_levels_at_gamma_ev": 4.567, "failures": [], "structure_from_the_learned_potential": {"cubic_cell_side_angstrom": 11.428, "positions_angstrom": {"Al": [[9.335, 3.091, 5.846], [9.259, 10.05, 1.746], [7.933, 0.714, 7.456]], "O": [[2.625, 8.405, 8.909], [4.156, 5.142, 0.609], [4.733, 6.953, 10.124], [1.641, 6.59, 10.9], [1.02, 4.865, 4.582], [10.016, 6.178, 0.454], [11.104, 3.677, 2.677], [2.391, 6.968, 5.598], [5.933, 3.827, 9.867], [10.756, 1.436, 9.809], [5.161, 11.272, 5.02], [8.466, 0.171, 9.067], [6.414, 1.347, 3.174], [1.989, 3.148, 1.673], [1.666, 9.564, 6.57], [11.247, 6.972, 5.935], [1.189, 6.002, 8.171], [6.088, 6.89, 6.732], [3.346, 4.624, 9.347], [8.532, 2.885, 9.817], [0.694, 10.564, 9.153], [3.707, 7.323, 2.641], [7.94, 3.864, 5.12], [3.282, 4.798, 3.202], [6.171, 9.334, 10.748], [2.952, 10.879, 2.763], [2.696, 0.629, 7.775], [9.331, 5.47, 8.923], [6.892, 9.071, 4.951], [6.073, 7.155, 1.46], [8.341, 6.513, 5.566], [4.425, 10.324, 7.783], [6.184, 0.552, 7.314], [10.416, 8.746, 1.463], [10.234, 1.569, 0.842], [8.035, 8.071, 10.108], [3.979, 9.129, 0.582], [6.16, 4.418, 2.535], [10.903, 7.907, 10.229], [3.341, 10.896, 9.926], [8.914, 10.804, 0.155], [3.687, 2.042, 10.004], [8.439, 11.159, 6.02], [9.818, 1.877, 4.625], [8.932, 2.119, 7.236], [0.552, 1.177, 3.156], [10.756, 9.511, 4.983], [7.846, 9.116, 2.351], [7.157, 9.407, 7.614], [0.827, 6.245, 1.995], [1.866, 0.564, 0.547], [5.117, 2.715, 0.859], [5.052, 9.571, 3.0], [7.545, 1.781, 0.423], [10.617, 4.162, 6.484], [4.662, 2.616, 7.659], [3.683, 1.726, 3.303], [8.552, 3.007, 2.467], [5.748, 0.337, 9.884], [4.827, 4.835, 5.805], [11.156, 0.424, 6.376], [2.165, 3.987, 6.742], [5.749, 6.6, 4.139], [1.524, 8.829, 1.007], [5.074, 0.131, 1.263], [9.624, 11.329, 3.006], [7.097, 4.549, 7.488], [1.628, 8.709, 3.656], [4.47, 8.773, 5.82], [3.826, 6.258, 7.618], [7.411, 5.793, 10.64]], "Ta": [[4.323, 6.937, 5.866], [10.173, 2.054, 2.669], [9.428, 6.785, 10.255], [0.913, 8.421, 5.321], [3.826, 4.254, 7.393], [2.944, 8.988, 2.194], [5.763, 10.159, 6.475], [0.625, 5.307, 6.409], [2.245, 10.216, 8.292], [6.236, 7.382, 10.994], [1.337, 4.648, 2.775], [4.448, 0.889, 8.538], [9.03, 1.129, 10.802], [4.777, 10.621, 11.128], [4.812, 0.248, 3.237], [7.707, 4.385, 9.242], [6.435, 8.395, 3.272], [0.163, 7.538, 0.654], [2.096, 1.314, 2.188], [10.011, 11.274, 5.062], [2.596, 6.59, 9.341], [6.769, 2.66, 1.923], [6.938, 5.326, 5.68], [4.679, 5.631, 2.335], [4.39, 3.573, 10.803]], "Zn": [[7.661, 9.931, 9.531], [7.776, 8.019, 6.503], [10.691, 1.24, 7.972], [0.767, 0.444, 10.537]]}}, "structure_relaxed_by_dft": {"cubic_cell_side_angstrom": 11.388, "positions_angstrom": {"Al": [[9.345, 3.084, 5.821], [9.23, 10.026, 1.706], [7.886, 0.684, 7.393]], "O": [[2.567, 8.377, 8.789], [4.321, 5.24, 0.592], [4.701, 7.004, 9.97], [1.686, 6.611, 10.833], [1.023, 4.82, 4.518], [9.995, 6.212, 0.428], [11.072, 3.669, 2.574], [2.283, 6.863, 5.626], [5.962, 3.747, 9.933], [10.741, 1.423, 9.741], [5.092, 11.273, 5.075], [8.429, 0.189, 9.008], [6.455, 1.18, 3.065], [2.028, 3.107, 1.609], [1.588, 9.53, 6.478], [11.14, 6.896, 5.956], [1.214, 5.92, 8.152], [5.987, 6.973, 6.612], [3.429, 4.628, 9.283], [8.558, 2.903, 9.768], [0.608, 10.527, 9.032], [4.022, 7.408, 3.139], [7.984, 3.927, 5.121], [3.294, 4.876, 3.099], [6.121, 9.315, 10.885], [2.879, 10.786, 2.924], [2.686, 0.643, 7.733], [9.269, 5.499, 8.854], [6.797, 9.049, 4.964], [6.054, 7.146, 1.466], [8.408, 6.514, 5.819], [4.347, 10.24, 7.781], [6.133, 0.517, 7.302], [10.425, 8.785, 1.372], [10.193, 1.574, 0.801], [7.951, 8.084, 10.08], [3.977, 8.971, 0.681], [6.152, 4.331, 2.605], [10.888, 7.912, 10.139], [3.188, 10.799, 9.921], [8.834, 10.777, 0.132], [3.71, 2.006, 10.0], [8.407, 11.096, 5.968], [9.768, 1.873, 4.583], [8.88, 2.099, 7.181], [0.564, 1.212, 3.165], [10.67, 9.445, 4.893], [7.877, 9.057, 2.396], [7.084, 9.435, 7.659], [0.84, 6.218, 1.945], [1.755, 0.433, 0.608], [5.047, 2.737, 0.929], [5.111, 9.671, 2.917], [7.481, 1.774, 0.354], [10.672, 4.069, 6.469], [4.695, 2.593, 7.656], [3.629, 1.739, 3.387], [8.509, 3.003, 2.433], [5.681, 0.17, 9.866], [4.851, 4.855, 5.678], [11.139, 0.41, 6.302], [2.253, 3.957, 6.677], [6.067, 6.502, 4.077], [1.61, 8.738, 1.12], [4.663, 0.248, 1.234], [9.609, 11.304, 2.95], [6.918, 4.583, 7.508], [1.604, 8.488, 3.633], [4.323, 8.77, 5.718], [3.807, 6.251, 7.491], [7.378, 5.793, 10.599]], "Ta": [[4.257, 6.923, 5.696], [10.139, 2.053, 2.629], [9.383, 6.821, 10.194], [0.823, 8.326, 5.295], [3.916, 4.257, 7.311], [3.015, 8.937, 2.367], [5.679, 10.071, 6.465], [0.693, 5.273, 6.384], [2.18, 10.183, 8.186], [6.177, 7.376, 10.942], [1.352, 4.625, 2.717], [4.432, 0.872, 8.518], [9.018, 1.141, 10.707], [4.588, 10.54, 11.142], [4.773, 0.276, 3.288], [7.678, 4.392, 9.213], [6.409, 8.369, 3.25], [0.223, 7.544, 0.605], [2.102, 1.282, 2.185], [9.973, 11.232, 4.998], [2.653, 6.579, 9.269], [6.747, 2.589, 1.881], [6.969, 5.377, 5.675], [4.817, 5.628, 2.369], [4.369, 3.58, 10.794]], "Zn": [[7.502, 10.0, 9.615], [7.756, 8.062, 6.58], [10.655, 1.229, 7.901], [0.753, 0.369, 10.488]]}}, "run_times": ["melt and quench on the learned potential PET-MAD-S 1.6 (with VASP's single points, to correct its pressure), 6 runs (100 to 103 atoms): 7,276 to 7,961 s each on 4 vCPUs (AMD EPYC).", "r²SCAN+rVV10 relaxation in VASP, 6 runs (100 to 103 atoms): 1,325 to 5,354 s each on 16 vCPUs (AMD EPYC, Intel Xeon).", "r²SCAN response to a field in VASP, 4 runs (100 to 103 atoms): 1,957 to 3,595 s each on 16 vCPUs (AMD EPYC, Intel Xeon).", "r²SCAN response to a field in VASP (again, by damped steps, as the Born charges had missed their sum rule) (103 atoms): 3,928 s on 16 vCPUs (AMD EPYC).", "r²SCAN+rVV10 force constants in VASP, 4 runs (100 to 103 atoms): 977 to 1,886 s each on 16 vCPUs (AMD EPYC, Intel Xeon).", "r²SCAN+rVV10 elastic constants in VASP, 6 runs (100 to 103 atoms): 1,956 to 2,800 s each on 16 vCPUs (AMD EPYC, Intel Xeon).", "HSE06 levels in VASP, 4 runs (100 to 103 atoms): 305 to 512 s each on 16 vCPUs (AMD EPYC).", "r²SCAN optical spectrum in VASP, 4 runs (100 to 103 atoms): 920 to 1,219 s each on 16 vCPUs (AMD EPYC)."]}